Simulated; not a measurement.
{"formula": "KIO2F2", "space_group": "Pca2_1", "property": "Raman spectrum", "method": {"name": "harmonic modes at Γ, from force constants, Born charges and Raman tensors by perturbation theory in r²SCAN, with Placzek's formula for a powder's areas at 532 nm and 300 K, off resonance", "program": "The DFT code, with our own scripts for the modes, their symmetries and their areas", "known_error": "In our tests on 40 insulators, half of 110 measured Raman lines were met within 1.4%, and nine in ten within 7%; the line of largest area was the one that is measured strongest in 8 of 10 crystals (whose spectra we took from memory), and no efficiency was set against a measured one."}, "notes": ["Strongest means of largest area. Widths aren't calculated, and a narrow line may stand taller.", "Only a few kinds of bond are examined in naming a mode's motion, so it may also stretch others.", "Stability away from Γ wasn't calculated.", "The values leave out spin–orbit coupling.", "The remaining notes are on the crystal's structure and ground state.", "The gap of a halide in r²SCAN is typically 25 to 35% too narrow, by our tests.", "With spin–orbit coupling a gap in r²SCAN is usually too narrow, so it needn't be nearer the real one than the gap without."], "values": {"lines_allowed_by_symmetry": 69, "strongest_line_cm-1": 808, "strongest_line_percent_of_area": 24, "strongest_line_efficiency_1e-9_per_cm_per_sr": 240, "total_efficiency_1e-9_per_cm_per_sr": 1000, "lines": [{"frequency_cm-1": 33, "symmetry": "A2", "area_percent_of_strongest": null, "kinetic_energy_and_motion": "I 38%, O 31%, F 16%; shifts IO₂F₂ groups"}, {"frequency_cm-1": 42, "symmetry": "A1", "area_percent_of_strongest": null, "kinetic_energy_and_motion": "I 59%, O 20%, F 18%; shifts IO₂F₂ groups"}, {"frequency_cm-1": 49, "symmetry": "B1", "area_percent_of_strongest": null, "kinetic_energy_and_motion": "I 51%, F 20%, O 19%; shifts IO₂F₂ groups"}, {"frequency_cm-1": 51, "symmetry": "B2", "area_percent_of_strongest": 2, "kinetic_energy_and_motion": "F 56%, O 18%; turns IO₂F₂ groups"}, {"frequency_cm-1": 55, "symmetry": "A1", "area_percent_of_strongest": 36, "kinetic_energy_and_motion": "K 35%, I 29%, O 19%"}, {"frequency_cm-1": 56, "symmetry": "A2", "area_percent_of_strongest": 3, "kinetic_energy_and_motion": "O 64%, I 26%; turns IO₂F₂ groups"}, {"frequency_cm-1": 61, "symmetry": "A2", "area_percent_of_strongest": "<1", "kinetic_energy_and_motion": "I 54%, F 19%, O 17%; shifts IO₂F₂ groups"}, {"frequency_cm-1": 65, "symmetry": "B1", "area_percent_of_strongest": 1, "kinetic_energy_and_motion": "F 54%, I 24%; turns IO₂F₂ groups"}, {"frequency_cm-1": 75, "symmetry": "B2", "area_percent_of_strongest": 3, "kinetic_energy_and_motion": "K 39%, O 33%, F 21%"}, {"frequency_cm-1": 81, "symmetry": "A2", "area_percent_of_strongest": 2, "kinetic_energy_and_motion": "F 58%, I 15%; turns IO₂F₂ groups"}, {"frequency_cm-1": 85, "symmetry": "A1", "area_percent_of_strongest": 22, "kinetic_energy_and_motion": "K 51%, I 28%"}, {"frequency_cm-1": 87, "symmetry": "B1", "area_percent_of_strongest": 3, "kinetic_energy_and_motion": "K 40%, I 24%, F 23%"}, {"frequency_cm-1": 88, "symmetry": "A1", "area_percent_of_strongest": 9, "kinetic_energy_and_motion": "F 42%, O 26%, K 22%; turns IO₂F₂ groups"}, {"frequency_cm-1": 89, "symmetry": "B2", "area_percent_of_strongest": "<1", "kinetic_energy_and_motion": "I 48%, F 35%, O 15%; shifts IO₂F₂ groups"}, {"frequency_cm-1": 96, "symmetry": "B1", "area_percent_of_strongest": 1, "kinetic_energy_and_motion": "F 51%, K 29%; turns IO₂F₂ groups"}, {"frequency_cm-1": 97, "symmetry": "A2", "area_percent_of_strongest": 2, "kinetic_energy_and_motion": "I 37%, F 33%, K 20%; shifts IO₂F₂ groups"}, {"frequency_cm-1": 98, "symmetry": "B2", "area_percent_of_strongest": 1, "kinetic_energy_and_motion": "K 49%, I 27%, F 19%"}, {"frequency_cm-1": 101, "symmetry": "A1", "area_percent_of_strongest": 10, "kinetic_energy_and_motion": "K 41%, F 34%, O 18%"}, {"frequency_cm-1": 105, "symmetry": "B2", "area_percent_of_strongest": "<1", "kinetic_energy_and_motion": "F 47%, K 40%"}, {"frequency_cm-1": 119, "symmetry": "B1", "area_percent_of_strongest": "<1", "kinetic_energy_and_motion": "K 37%, F 27%, I 20%"}, {"frequency_cm-1": 123, "symmetry": "A2", "area_percent_of_strongest": "<1", "kinetic_energy_and_motion": "F 50%, K 31%; turns IO₂F₂ groups"}, {"frequency_cm-1": 128, "symmetry": "B1", "area_percent_of_strongest": "<1", "kinetic_energy_and_motion": "K 71%"}, {"frequency_cm-1": 128, "symmetry": "A2", "area_percent_of_strongest": "<1", "kinetic_energy_and_motion": "K 68%, F 25%"}, {"frequency_cm-1": 128, "symmetry": "A1", "area_percent_of_strongest": 6, "kinetic_energy_and_motion": "K 49%, O 38%"}, {"frequency_cm-1": 129, "symmetry": "B2", "area_percent_of_strongest": 2, "kinetic_energy_and_motion": "K 41%, O 34%"}, {"frequency_cm-1": 136, "symmetry": "A1", "area_percent_of_strongest": 4, "kinetic_energy_and_motion": "K 41%, F 38%, O 19%"}, {"frequency_cm-1": 139, "symmetry": "B2", "area_percent_of_strongest": "<1", "kinetic_energy_and_motion": "K 41%, F 25%, I 20%"}, {"frequency_cm-1": 141, "symmetry": "A2", "area_percent_of_strongest": "<1", "kinetic_energy_and_motion": "K 74%"}, {"frequency_cm-1": 147, "symmetry": "A1", "area_percent_of_strongest": 5, "kinetic_energy_and_motion": "F 48%, K 37%"}, {"frequency_cm-1": 152, "symmetry": "A2", "area_percent_of_strongest": "<1", "kinetic_energy_and_motion": "K 58%, F 32%"}, {"frequency_cm-1": 153, "symmetry": "B2", "area_percent_of_strongest": "<1", "kinetic_energy_and_motion": "K 48%, O 26%, F 24%"}, {"frequency_cm-1": 154, "symmetry": "B1", "area_percent_of_strongest": "<1", "kinetic_energy_and_motion": "O 57%, F 35%; turns IO₂F₂ groups"}, {"frequency_cm-1": 159, "symmetry": "B1", "area_percent_of_strongest": "<1", "kinetic_energy_and_motion": "K 67%, O 15%"}, {"frequency_cm-1": 187, "symmetry": "A1", "area_percent_of_strongest": 1, "kinetic_energy_and_motion": "F 66%, I 25%; bends IO₂F₂ groups"}, {"frequency_cm-1": 191, "symmetry": "A1", "area_percent_of_strongest": 1, "kinetic_energy_and_motion": "F 76%; bends IO₂F₂ groups"}, {"frequency_cm-1": 192, "symmetry": "A2", "area_percent_of_strongest": "<1", "kinetic_energy_and_motion": "F 70%; bends IO₂F₂ groups"}, {"frequency_cm-1": 195, "symmetry": "B1", "area_percent_of_strongest": "<1", "kinetic_energy_and_motion": "F 60%, O 17%; bends IO₂F₂ groups"}, {"frequency_cm-1": 200, "symmetry": "B2", "area_percent_of_strongest": "<1", "kinetic_energy_and_motion": "F 58%, O 24%; bends IO₂F₂ groups"}, {"frequency_cm-1": 208, "symmetry": "A2", "area_percent_of_strongest": "<1", "kinetic_energy_and_motion": "F 57%, I 31%; bends IO₂F₂ groups"}, {"frequency_cm-1": 215, "symmetry": "B1", "area_percent_of_strongest": "<1", "kinetic_energy_and_motion": "F 66%, I 18%, O 15%; bends IO₂F₂ groups"}, {"frequency_cm-1": 228, "symmetry": "B2", "area_percent_of_strongest": "<1", "kinetic_energy_and_motion": "F 66%, I 24%; bends IO₂F₂ groups"}, {"frequency_cm-1": 311, "symmetry": "A1", "area_percent_of_strongest": 27, "kinetic_energy_and_motion": "O 73%, F 25%; bends IO₂F₂ groups"}, {"frequency_cm-1": 312, "symmetry": "B2", "area_percent_of_strongest": 6, "kinetic_energy_and_motion": "O 77%, F 21%; bends IO₂F₂ groups"}, {"frequency_cm-1": 313, "symmetry": "B1", "area_percent_of_strongest": "<1", "kinetic_energy_and_motion": "O 74%, F 24%; bends IO₂F₂ groups"}, {"frequency_cm-1": 316, "symmetry": "A2", "area_percent_of_strongest": 5, "kinetic_energy_and_motion": "O 75%, F 22%; bends IO₂F₂ groups"}, {"frequency_cm-1": 338, "symmetry": "A1", "area_percent_of_strongest": 14, "kinetic_energy_and_motion": "O 81%; bends IO₂F₂ groups"}, {"frequency_cm-1": 348, "symmetry": "B1", "area_percent_of_strongest": 4, "kinetic_energy_and_motion": "O 79%; bends IO₂F₂ groups"}, {"frequency_cm-1": 352, "symmetry": "A2", "area_percent_of_strongest": "<1", "kinetic_energy_and_motion": "O 70%, F 26%; bends IO₂F₂ groups"}, {"frequency_cm-1": 353, "symmetry": "B2", "area_percent_of_strongest": 2, "kinetic_energy_and_motion": "O 69%, F 16%; bends IO₂F₂ groups"}, {"frequency_cm-1": 354, "symmetry": "B1", "area_percent_of_strongest": 1, "kinetic_energy_and_motion": "O 72%, F 18%; bends IO₂F₂ groups"}, {"frequency_cm-1": 354, "symmetry": "A2", "area_percent_of_strongest": 1, "kinetic_energy_and_motion": "O 82%; bends IO₂F₂ groups"}, {"frequency_cm-1": 354, "symmetry": "A1", "area_percent_of_strongest": 9, "kinetic_energy_and_motion": "O 70%, F 26%; bends IO₂F₂ groups"}, {"frequency_cm-1": 356, "symmetry": "B2", "area_percent_of_strongest": "<1", "kinetic_energy_and_motion": "O 75%, F 15%; bends IO₂F₂ groups"}, {"frequency_cm-1": 394, "symmetry": "A1", "area_percent_of_strongest": "<1", "kinetic_energy_and_motion": "F 67%, I 28%; stretches I–F antisymmetrically"}, {"frequency_cm-1": 403, "symmetry": "A2", "area_percent_of_strongest": "<1", "kinetic_energy_and_motion": "F 73%, I 25%; stretches I–F antisymmetrically"}, {"frequency_cm-1": 419, "symmetry": "B2", "area_percent_of_strongest": "<1", "kinetic_energy_and_motion": "F 88%; stretches I–F"}, {"frequency_cm-1": 419, "symmetry": "B1", "area_percent_of_strongest": "<1", "kinetic_energy_and_motion": "F 82%, I 16%; stretches I–F"}, {"frequency_cm-1": 449, "symmetry": "A2", "area_percent_of_strongest": 2, "kinetic_energy_and_motion": "F 94%; stretches I–F"}, {"frequency_cm-1": 450, "symmetry": "B1", "area_percent_of_strongest": "<1", "kinetic_energy_and_motion": "F 88%; stretches I–F"}, {"frequency_cm-1": 457, "symmetry": "A1", "area_percent_of_strongest": 20, "kinetic_energy_and_motion": "F 98%; stretches I–F symmetrically"}, {"frequency_cm-1": 459, "symmetry": "B2", "area_percent_of_strongest": "<1", "kinetic_energy_and_motion": "F 77%, I 18%; stretches I–F"}, {"frequency_cm-1": 785, "symmetry": "A1", "area_percent_of_strongest": 64, "kinetic_energy_and_motion": "O 87%; stretches I–O antisymmetrically"}, {"frequency_cm-1": 792, "symmetry": "B1", "area_percent_of_strongest": 38, "kinetic_energy_and_motion": "O 89%; stretches I–O"}, {"frequency_cm-1": 802, "symmetry": "A2", "area_percent_of_strongest": "<1", "kinetic_energy_and_motion": "O 89%; stretches I–O"}, {"frequency_cm-1": 808, "symmetry": "A1", "area_percent_of_strongest": 100, "kinetic_energy_and_motion": "O 91%; stretches I–O symmetrically"}, {"frequency_cm-1": 831, "symmetry": "B2", "area_percent_of_strongest": 2, "kinetic_energy_and_motion": "O 86%; stretches I–O antisymmetrically"}, {"frequency_cm-1": 840, "symmetry": "A2", "area_percent_of_strongest": "<1", "kinetic_energy_and_motion": "O 89%; stretches I–O"}, {"frequency_cm-1": 846, "symmetry": "B2", "area_percent_of_strongest": 2, "kinetic_energy_and_motion": "O 91%; stretches I–O symmetrically"}, {"frequency_cm-1": 852, "symmetry": "B1", "area_percent_of_strongest": 2, "kinetic_energy_and_motion": "O 88%; stretches I–O"}], "optical_modes_by_where_symmetry_allows_them": {"Raman": "18A2", "Raman and infrared": "17A1 + 17B1 + 17B2"}, "mean_electronic_permittivity": 2.58}, "structure": {"cell": {"a": 8.296, "b": 6.076, "c": 8.319}, "sites": [["K", "4a", 0.2108, 0.0374, 0], ["I", "4a", -0.003, 0.4319, 0.2838], ["O", "4a", 0.0433, 0.6527, 0.9853], ["O", "4a", 0.2002, 0.3386, 0.2606], ["F", "4a", 0.0692, 0.7278, 0.3635], ["F", "4a", 0.0794, 0.8706, 0.7069]], "relaxed_in": "r²SCAN", "starting_structure": "a calculated one from the Materials Project"}, "ground_state": {"method": "r²SCAN", "program": "dft", "energy_above_hull_meV_per_atom": 0, "magnetic_order": "none"}, "notes_on_the_results": {"notes": ["Its lines under 50 cm⁻¹ aren't counted among the strongest, in the shares or in the efficiencies. They lie close to the laser's own line, and their areas go nearly as the inverse square of an unsure frequency. As calculated, and in percent of the strongest line above 50 cm⁻¹, those areas are under 1 at 33, 3 at 42 and 1 at 49 cm⁻¹.", "In the vibration at 808 cm⁻¹, with the largest move of an atom taken as 0.1 Å, the first-order changes of length include +0.07 to +0.11 Å for I–O (1.79 Å long) and −0.04 to −0.02 Å for K–O (2.72 to 2.84 Å long, and changing most at 2.72).", "For the three strongest lines above 50 cm⁻¹, the sites with at least 15% of the kinetic energy are: O1 (64%) and O2 (26%) in the A1 line at 808 cm⁻¹; O2 (62%) and O1 (25%) in the A1 line at 785 cm⁻¹; O2 (89%) in the B1 line at 792 cm⁻¹. An element's sites are numbered in the structure's order.", "Polar modes are given at their transverse frequencies, with only the Raman area that is scattered within about 15 cm⁻¹ of those. Their longitudinal and oblique waves scatter at other frequencies, up to 858 cm⁻¹, and are left out of the lines, the total and the shares."]}, "run_times": {"this_property": ["r²SCAN DFPT Γ-point phonons, permittivity and Born charges with their ground state (24 atoms, 24 k-points, further k-points of its own for the field's response): 66 s on 16 vCPUs (AMD EPYC).", "r²SCAN DFPT Raman tensors and χ⁽²⁾ with their ground state (24 atoms, 12 k-points, 36-point k-mesh for the density and further k-points of its own for the field's response): 88 s on 16 vCPUs (AMD EPYC).", "Together these used 41 vCPU-minutes."]}}